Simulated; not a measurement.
{"formula": "Na3PdRh3S8", "space_group": "R-3m", "property": "relaxed structure and formation energy", "method": {"name": "r²SCAN", "program": "dft", "known_error": "On compounds other than oxides and halides in our tests, it missed measured formation enthalpies by 0.06 eV per atom and volumes by 1.6% on average. Its competing phases and elements may have used any of our builds. Put on one zero, their energies agreed within 0.13 meV per atom in nine of ten, but about one magnetic run in fifty ended in another state."}, "notes": ["A learned potential took the relaxation's first steps, and DFT finished it. No distortion of lower symmetry was looked for, except any that an order of spins or orbitals brings, so the crystal may be unstable against one.", "The hull is built from a list of measured and predicted phases of these elements, in the same method. Most of those were relaxed by a learned potential and then loosely by DFT, which in a few left the potential's cell as it was.", "In our tests the cohesive energies of 22 transition metals missed by 0.4 eV per atom on average, and a compound carries its elements' errors in proportion.", "A label such as S1 counts that element's sites, in the structure's order.", "Our list of phases has no other structure of this formula, so none was compared."], "structure": {"cell": {"a": 7.152, "c": 19.127}, "sites": [["Na", "9d", 0.5, 0, 0.5], ["Pd", "3a", 0, 0, 0], ["Rh", "9e", 0.5, 0, 0], ["S", "6c", 0, 0, 0.2698], ["S", "18h", 0.1655, 0.8345, 0.6032]], "relaxed_in": "r²SCAN", "before_relaxation": {"source": "a calculated one from the Alexandria database", "space_group": "R-3m", "cell": {"a": 7.23, "c": 19.134}, "sites": [["Na", "9d", 0.5, 0, 0.5], ["Pd", "3a", 0, 0, 0], ["Rh", "9e", 0.5, 0, 0], ["S", "6c", 0, 0, 0.2706], ["S", "18h", 0.1653, 0.8347, 0.6039]]}}, "values": {"formation_energy_eV_per_atom": -0.811, "energy_above_hull_meV_per_atom": 11, "cohesive_energy_eV_per_atom": 3.96, "band_gap_eV": 0.7, "gap_is_direct": false, "least_direct_gap_eV": 0.72, "density_g_per_cm3": 4.35, "volume_Å3_per_atom": 18.83, "magnetic_order": "none", "dimensions_of_bonding": 3, "is_polar": false, "nearest_neighbours_Å": {"Rh–S": 2.39, "Pd–S": 2.41, "Na–S": 2.86}, "neighbours": {"Na": "6 S at 2.86 Å [NaS₆ octahedron, angles 77 to 103°]", "Pd": "6 S at 2.41 Å [PdS₆ octahedron, angles 83 to 97°]", "Rh": "6 S (4 at 2.39 and 2 at 2.40 Å) [RhS₆ octahedron, angles 83 to 97°]", "S1": "3 Rh at 2.40 Å and 3 Na at 2.86 Å", "S2": "2 Rh at 2.39 Å, 1 Pd at 2.41 Å and 2 Na at 2.86 Å"}, "shortest_distances_of_other_pairs_Å": {"Na–Na": 3.58, "Pd–Rh": 3.58, "Rh–Rh": 3.58, "Na–Pd": 3.8, "Na–Rh": 3.8}, "lowest_mixture_of_other_formulas": [{"formula": "NaRhS2", "space_group": "P-3m1", "share_of_atoms": 0.8, "formation_energy_eV_per_atom": -0.941, "structure_is_from": "Alexandria"}, {"formula": "PdS2", "space_group": "Pbca", "share_of_atoms": 0.2, "formation_energy_eV_per_atom": -0.344, "structure_is_from": "the Materials Project"}], "energy_above_that_mixture_meV_per_atom": 11}, "notes_on_the_results": {"notes": ["Through its 6 S, Na shares edges with 4 Na, 2 Pd and 4 Rh, and corners with 6 Rh. Through its 6 S, Pd shares edges with 6 Na and 6 Rh. Through its 6 S, Rh shares edges with 4 Na, 2 Pd and 4 Rh, and corners with 6 Na.", "The formation energy is relative to bcc Na, fcc Pd (ferromagnetic in r²SCAN, unlike the real metal; the moments lower that metal by about 10 meV per Pd atom), fcc Rh and orthorhombic S₈.", "No moments survive from a start with parallel spins.", "The band gap is indirect, from a point near k = (0.02, 0.35, 1.19) to the zone-boundary point k = (0, 0.5, 1). At their nearest, the two edges' k-points lie 0.15 Å⁻¹ apart. The least direct gap lies at the zone-boundary point k = (0, 0.5, 1). Here k is in the reciprocal axes of the conventional cell.", "At its size, the gap in r²SCAN is typically 20 to 40% too narrow, by our tests, and can be under half the real one."]}, "run_times": {"relaxation_and_ground_state": ["The learned potential PET-MAD, first guess at the structure, which DFT may not use (15 atoms): 12 s on 4 vCPUs (AMD EPYC).", "r²SCAN single point, 3 runs (15 atoms): from 13 s (50 k-points, spin-polarised) to 25 s (162 k-points) on 4 vCPUs (Intel Xeon), summing to 55 s.", "r²SCAN relaxation (15 atoms, 4×4×4 k-mesh, 6 steps): 18 s on 4 vCPUs (Intel Xeon).", "r²SCAN single point with band energies (15 atoms, 108 k-points, bands at 62 k-points): 9 s on 16 vCPUs (Intel Xeon).", "r²SCAN single point with band energies, 2 runs (15 atoms, 108 k-points): 17 s (bands at 19 k-points) and 18 s (bands at 26 k-points) on 4 vCPUs (Intel Xeon).", "Together these used 10 vCPU-minutes."]}}